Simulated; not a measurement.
{"formula": "Pb3TiO6", "space_group": "Cmc2_1", "property": "relaxed structure and formation energy", "method": {"name": "r²SCAN+rVV10", "program": "dft", "known_error": "On crystals of molecules or chains in our tests, it missed measured formation enthalpies by 0.07 eV per atom and volumes by 3% on average. Its competing phases and elements may have used any of our builds. Put on one zero, their energies agreed within 0.13 meV per atom in nine of ten, but about one magnetic run in fifty ended in another state."}, "notes": ["The values with spin–orbit coupling rest on a further run, with no atom moved. All the others leave it out. In our tests on four compounds of Pb, formation energies lay 0.12 eV per atom below measured enthalpies on average without the coupling, and 0.03 below with it.", "The hull is built from a list of measured and predicted phases of these elements, in the same method. Most of those were relaxed by a learned potential and then loosely by DFT, which in a few left the potential's cell as it was.", "In our tests the cohesive energies of 22 transition metals missed by 0.4 eV per atom on average, and a compound carries its elements' errors in proportion.", "Without spin–orbit coupling, which lowers free atoms of Tl, Pb, Bi and Po, the cohesive energy is too high.", "A label such as Pb1 counts that element's sites, in the structure's order.", "The formation energy is relative to fcc Pb, ω-Ti (lower in r²SCAN+rVV10 than its usual form) and O₂ molecules.", "Our list of phases has no other structure of this formula, so none was compared.", "The gap in r²SCAN+rVV10 is typically 20 to 30% too narrow, by our tests."], "caution": "Some of these results are doubtful; see the notes after them.", "structure": {"cell": {"a": 9.334, "b": 12.053, "c": 5.408}, "sites": [["Pb", "4a", 0, 0.0919, 0], ["Pb", "8b", 0.1881, 0.3978, 0.0476], ["Ti", "4a", 0, 0.273, 0.5681], ["O", "4a", 0, 0.2339, 0.2411], ["O", "4a", 0, 0.4176, 0.5874], ["O", "8b", 0.1473, 0.0175, 0.2757], ["O", "8b", 0.1477, 0.2152, 0.7595]], "relaxed_in": "r²SCAN+rVV10", "before_relaxation": {"source": "a calculated one from the Alexandria database", "space_group": "Cmc2_1", "cell": {"a": 9.649, "b": 12.1, "c": 5.511}, "sites": [["Pb", "4a", 0, 0.093, 0], ["Pb", "8b", 0.1922, 0.3959, 0.0406], ["Ti", "4a", 0, 0.2762, 0.5673], ["O", "4a", 0, 0.2408, 0.2382], ["O", "4a", 0, 0.4211, 0.6007], ["O", "8b", 0.1455, 0.0177, 0.2722], ["O", "8b", 0.1457, 0.218, 0.7531]]}}, "values": {"formation_energy_eV_per_atom": -1.764, "energy_above_hull_meV_per_atom": 113, "cohesive_energy_eV_per_atom": 4.9, "band_gap_eV": 1.35, "gap_is_direct": false, "least_direct_gap_eV": 1.51, "density_g_per_cm3": 8.36, "volume_Å3_per_atom": 15.21, "magnetic_order": "none", "formation_energy_with_spin_orbit_eV_per_atom": -1.677, "band_gap_with_spin_orbit_eV": 1.32, "least_direct_gap_with_spin_orbit_eV": 1.48, "dimensions_of_bonding": 1, "is_polar": true, "nearest_neighbours_Å": {"Ti–O": 1.75, "Pb–O": 2.15}, "neighbours": {"Pb1": "7 O at 2.15 to 2.41 Å", "Pb2": "6 O at 2.35 to 2.84 Å [1 more O at 3.06 Å]", "Ti": "4 O (1 at 1.75, 1 at 1.83 and 2 at 1.86 Å) [TiO₄ tetrahedron, angles 96 to 116°]", "O1": "1 Ti at 1.83 Å and 3 Pb (1 at 2.15 and 2 at 2.84 Å)", "O2": "1 Ti at 1.75 Å and 2 Pb at 2.84 Å", "O3": "4 Pb at 2.22 to 2.44 Å", "O4": "1 Ti at 1.86 Å and 3 Pb (1 at 2.35, 1 at 2.41 and 1 at 2.72 Å)"}, "shortest_distances_of_other_pairs_Å": {"Pb–Ti": 3.2, "Pb–Pb": 3.5}, "lowest_mixture_of_other_formulas": [{"formula": "Pb2O3", "space_group": "P2_1/c", "share_of_atoms": 0.5, "formation_energy_eV_per_atom": -1.153, "structure_is_from": "the Materials Project"}, {"formula": "PbTiO3", "space_group": "P4mm", "share_of_atoms": 0.5, "formation_energy_eV_per_atom": -2.602, "structure_is_from": "the Materials Project"}], "energy_above_that_mixture_meV_per_atom": 113}, "notes_on_the_results": {"notes": ["A learned potential took the relaxation's first steps, and DFT finished it. Its relaxation looked for no distortion of lower symmetry, except any that an order of spins or orbitals brings. A separate calculation of its harmonic phonons, in the same method, gave an imaginary mode. That may mean that the crystal would distort at 0 K. These values are for the structure as given.", "Through its 7 O, Pb1 shares edges with 8 Pb and 1 Ti, and corners with 2 Pb and 1 Ti. Through its 6 O, Pb2 shares edges with 4 Pb, and corners with 5 Pb (Pb–O–Pb 99 to 131°) and 4 Ti. Through its 4 O, Ti shares an edge with 1 Pb, and corners with 9 Pb.", "The strongest bonds, judged by their lengths, form chains, and the shortest contact between those is Pb–O at 2.72 Å.", "No moments survive from a start with parallel spins.", "The band gap is indirect, from a point near k = (0, 0.25, 0.16) to the zone-boundary point k = (0, 1, 0). The least direct gap lies at a point near k = (0, 0.49, 0). Here k is in the reciprocal axes of the conventional cell."]}, "run_times": {"relaxation_and_ground_state": ["The learned potential PET-MAD, first guess at the structure, which DFT may not use (20 atoms): 11 s on 4 vCPUs (Intel Xeon).", "r²SCAN+rVV10 single point, 3 runs (20 atoms): from 8 s (24 k-points) to 25 s (32 k-points, spin-polarised) on 4 vCPUs (Intel Xeon 6975P-C), summing to 54 s.", "r²SCAN+rVV10 relaxation (20 atoms, 32 k-points, 9 steps): 35 s on 4 vCPUs (Intel Xeon 6975P-C).", "r²SCAN+rVV10 single point with band energies, 3 runs (20 atoms, 32 k-points): from 13 s (bands at 23 k-points) to 43 s (bands at 57 k-points) on 4 vCPUs, summing to 71 s.", "r²SCAN+rVV10+SOC single point with band energies (20 atoms, 24 k-points, bands at 12 k-points): 57 s on 4 vCPUs (Intel Xeon 6975P-C).", "Together these used 15 vCPU-minutes."]}}